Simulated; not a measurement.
{"formula": "YTa3O9", "space_group": "P2_1/m", "property": "point defect", "of": {"defect": "O vacancy", "site": ["O", "2e", 0.0994, 0.25, 0.979]}, "method": {"name": "DD-RSH-CAM supercell at one k-point, with the atoms held where r²SCAN left them after a search in PBEsol, and corrected for its size", "program": "VASP 6.6.1, with our DFT code for the band gap and the permittivities, and pydefect 0.10.1 for the correction", "known_error": "Seven anion vacancies' levels were 0.2 eV from measured ones on average."}, "notes": ["The remaining notes are on the crystal's structure and ground state.", "In a wide-gap oxide of Ti, V, Nb, Ta, Mo or W, the gap in r²SCAN is typically 0 to 15% below the measured edge of absorption, by our tests."], "caution": "Some of these results are doubtful; see the notes after them.", "values": {"host_band_gap_eV": 5.98, "stable_charges": [2, 1, 0], "further_charges_may_be_stable": true, "transition_levels": [{"charges": "+2/+1", "above_valence_band_eV": 5.6, "below_conduction_band_eV": 0.38}, {"charges": "+1/0", "above_valence_band_eV": null, "below_conduction_band_eV": null}]}, "structure": {"cell": {"a": 5.261, "b": 7.449, "c": 8.221, "beta": 92.45}, "sites": [["Y", "2e", 0.034, 0.25, 0.4351], ["Ta", "2a", 0, 0, 0], ["Ta", "4f", 0.4724, 0.0076, 0.6978], ["O", "2e", 0.0994, 0.25, 0.979], ["O", "2e", 0.3357, 0.25, 0.6546], ["O", "2e", 0.4232, 0.25, 0.3126], ["O", "4f", 0.148, 0.5641, 0.7844], ["O", "4f", 0.2589, 0.5428, 0.467], ["O", "4f", 0.3254, 0.556, 0.1196]], "relaxed_in": "r²SCAN", "starting_structure": "a calculated one from the Materials Project"}, "ground_state": {"method": "r²SCAN", "program": "our DFT code", "energy_above_hull_meV_per_atom": 1, "magnetic_order": "none"}, "notes_on_the_results": {"notes": ["By its imaginary polar vibration the perfect crystal would distort at 0 K, and these numbers are for the undistorted form.", "Charges from +2 to 0 were calculated, in a supercell of 104 atoms whose images lie 11.1 Å apart. There, at one mean-value k-point, away from Γ, VASP relaxed seven defect structures with PBEsol, and then, with r²SCAN, the best at each charge that the defect held. A relaxation stops, often at its first step in the second functional, once it is predicted to gain under 4 meV more in the first or 8 meV in the second, and that gain is counted. One that runs out of steps may have up to 50 meV left. The size correction (after Kumagai and Oba) uses a static permittivity taken as 27 to over 200 by axis. In our DFT code's perturbation theory with r²SCAN a polar vibration is imaginary, at 38i cm⁻¹, so the crystal has no static permittivity of its own, and that vibration is taken as real and very soft. Of three sites it is on the one that is lowest at a charge of +2, by 1.69 and 1.88 eV in PBEsol. Its other charges were started only there, and on another site its levels may differ. Of the six sites that O has, only three were calculated.", "VASP then ran DD-RSH-CAM on two of the defect's structures and on the perfect cell, with the atoms held. Those are the states that were stable in r²SCAN or might become so, and the hybrid hasn't tested any other charge. The valence-band top is the perfect cell's highest level, moved by r²SCAN's step from its k-point to the true top, and the gap of 6.0 eV is DD-RSH-CAM's by our DFT code. These values leave out spin–orbit coupling, which narrows the ground state's gap by 0.05 eV. DD-RSH-CAM's share of exact exchange falls from 100% at short range to 21% at long range, which is the inverse of the crystal's electronic permittivity, and is half way between at 0.3 Å. Where a band edge is made of d levels whose shell isn't full, DD-RSH-CAM's gap can be far too wide: by 1 to 3 eV in the monoxides from MnO to NiO (Liu et al., 2020, J. Phys.: Condens. Matter 32, 015502). In our tests it is 0.7 eV too wide in TiO₂, whose shell is empty, and in LiCoO₂, whose cobalt has no moment, it is 6.5 eV where HSE06 gives 4.2.", "As the Fermi level rises through the gap, the defect's charge goes from +2 to +1, then 0. (+2/+1) lies 5.60 eV above the valence-band top and 0.38 eV below the conduction-band bottom. (+1/0) isn't settled: at a charge of 0, a further electron may well be held like the one before it, but this method can't show by how much. It isn't known whether the defect can turn negative.", "Counting from the valence-band top, the study from r²SCAN's energies, in HSE06's gap of 4.9 eV, has (+2/+1) at 4.74 eV; (+1/0) not settled. That puts (+2/+1) 0.15 eV below HSE06's conduction-band bottom. That study's energy at a charge of +1 isn't plain r²SCAN's, whose self-interaction tends to spread a carrier. The trapped electron's energy is taken from its orbital, as calculated in the same structure without that carrier.", "At a charge of +2, its 2 nearest Ta (at first 1.94 Å away) move about 0.35 Å outwards. At a charge of +1, with one unpaired electron and 55% of the atoms' spin on one Ta, its 2 nearest Ta (at first 1.94 Å away) move about 0.35 Å outwards.", "At a charge of +1, DD-RSH-CAM leaves a force of 0.7 eV/Å, net of any in the perfect cell, on an atom, so that state might gain up to some tenths of an eV by relaxing.", "The remaining notes are on the crystal's structure and ground state.", "Learned potentials relaxed some other structures of this formula and put them higher, and DFT didn't calculate them, so one may still be lower."]}, "run_times": {"this_property": ["Our DFT code, r²SCAN DFPT permittivity and Born charges with their ground state (26 atoms, 36 k-points, further k-points of its own for the field's response): 31 s on 16 vCPUs (AMD EPYC).", "Our DFT code, RPA@r²SCAN dielectric matrix at one q-point with its ground state (26 atoms, 2 k-points, 1,343 empty bands, 150 eV screening cutoff): 24 s on 16 vCPUs (AMD EPYC).", "Our DFT code, DD-RSH-CAM single point (26 atoms, 16 k-points): 49 s on 16 vCPUs (AMD EPYC).", "Our DFT code, DD-RSH-CAM's screened stand-in single point with band energies (26 atoms, 16 k-points, bands at 5 k-points): 83 s on 16 vCPUs (AMD EPYC).", "Our DFT code, r²SCAN single point (26 atoms, 36 k-points): 12 s on 4 vCPUs (Intel Xeon 6975P-C).", "Our DFT code, HSE06 single point with band energies (26 atoms, 16 k-points, bands at 5 k-points): 2.1 min on 16 vCPUs (AMD EPYC).", "Our DFT code, r²SCAN single point with band energies (26 atoms, 72 k-points, bands at 4 k-points): 10 s on 16 vCPUs (AMD EPYC).", "Our DFT code, r²SCAN DFPT Γ-point phonons, permittivity and Born charges with their ground state (26 atoms, 36 k-points, further k-points of its own for the field's response): 71 s on 16 vCPUs (AMD EPYC).", "Our DFT code, r²SCAN DFPT Γ-point phonons with their ground state (26 atoms, 112 k-points): 2.3 min on 16 vCPUs (AMD EPYC).", "pydefect, finite-size charge corrections, 11 runs: 2 to 8 s each on 4 vCPUs, summing to 41 s.", "Its runs, timed or not, include those on the perfect crystal, and the semilocal search for the defect's structures."]}}